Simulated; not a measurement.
{"reaction": "[CoCl₃(H₂O)₃] + Cl⁻ ⇌ [CoCl₄(H₂O)₂]⁻ + H₂O", "what": "Binding of Cl⁻, to give Co(III) with 4 × chloride, at a net charge of −1", "ligand": {"name": "chloride", "as_a_neutral_molecule": "HCl", "SMILES_without_its_movable_protons,_and_with_its_donors_numbered": "[Cl-:1]"}, "about": "An equilibrium in water at 25 °C and infinite dilution, of the sort that decides what wet etches, cleans and polishes dissolve and keep in solution. A complex here has one central atom, and is given in its lowest form found, with whatever number of bound waters that has. Ions and ligands are crossed to fill series, so many of these species would really precipitate, polymerise or react further, or form too slowly to be seen, and none of that is considered.", "series": ["Binding of Cl⁻, to give M(III) with 4 × chloride, at a net charge of −1", "Binding of L, with a charge of −1, to give Co(III) with 4 × L, at a net charge of −1", "Binding of Cl⁻, to give Co(III) with n × chloride, at a net charge of +3 − n"], "method": {"solvent": "There are two models of the water, both inside a continuum. The fuller one gives each solute 12 explicit outer waters, beyond any that are bound to its centre. The other has no outer waters. The continuum has no hydrogen bonds, and hydrates small or highly charged ions too weakly, so without outer waters a reaction that neutralises charge is often too favourable by many powers of ten.", "structures": "The learned potential OrbMol-v2, with a cheap continuum and corrections from DFT, searched the number of bound waters, the donors, the protons' places, the shape and the conformation. The lowest forms were then relaxed in B3LYP-D4 by PySCF, in C-PCM water with SMD's radii, with def2-SVP on H to F, def2-TZVP on heavier atoms (less the main groups' f functions), and diffuse functions on N, chalcogens and halogens. They were ranked by their free energy in ωB97M-V, the main method, less 8 kJ/mol for each bound water, which is our estimate of its gain from outer waters. The lowest was given outer waters, as were any close second and any likely form with one or two more bound waters, which may last only among outer ones. The lowest of those was then taken, by that method and the potential's vibrations, or by DFT's own where those were in doubt. It's used in every method. The model with no outer waters uses the form from which that cluster was begun, which needn't be its own lowest. Except under its clusters, a species is described below as it is with no outer waters.", "outer_waters": "The learned potential searched about 250 arrangements of the outer waters on that form, and B3LYP-D4 relaxed the whole of the likeliest cluster in which the solute keeps its protons and ligands. Its vibrations are from one-sided differences of DFT's forces, less the potential's estimate of their anharmonic error. A solute X has the chemical potential of X(H₂O)₁₂, less that of (H₂O)₁₂ at a twelfth of the liquid's concentration. One minimum so stands for the liquid's many arrangements. Bound waters may come off as it relaxes, which leaves more than 12 outer ones, and those further ones are subtracted at water's own chemical potential. The solute's conformation isn't searched again among the waters, so it may keep an inner hydrogen bond that they would really open. A free ligand, or an ion with only water's ligands, usually has the mean of two or three independent searches. Any CCSD(T) value with outer waters is ωB97M-V's, plus what CCSD(T) changes in the reaction without them, in which each proton is for this counted as H₃O⁺ less H₂O. There is none if a species has another form among the waters.", "free_energies": "All methods share the terms for nuclear motion: a rigid rotor with B3LYP-D4's unscaled harmonic vibrations, from differences of its forces, with Grimme's free-rotor entropy for modes under about 100 cm⁻¹. Small imaginary wavenumbers, which waters' nearly free turns often give, count as real. The terms include the spin's multiplicity and the symmetry number, which for a complex and its clusters is that of its donors on the nearest ideal polyhedron, halved if it's chiral and its ligand isn't. A linear complex has the whole molecule's, if that is larger. Other forms, conformers and orbital degeneracy aren't counted. Solutes are at 1 mol/L, and water is the pure liquid.", "stand_ins": "So it searched again, with a closed-shell element standing in for the centre, for the forms of [CoCl₃(H₂O)₃], and for the forms and outer waters of [CoCl₄(H₂O)₂]⁻. DFT relaxed both results with the real element, and the second was taken if it was clearly lower or a new form.", "energies": "Final energies are single points by PySCF, in the def2-TZVPD basis with density fitting, in SMD's continuum of water at 25 °C, with SMD18's radii for Br and I and at least 2 Å for each metal. Elements past Kr have def2's scalar-relativistic core potentials, and there is no other relativity, no spin–orbit coupling and no counterpoise correction. The second continuum is C-PCM, with 1.2 times the van der Waals radii (1.32 Å for H, and at least 2.4 Å for metals) and no surface tensions. The values in a vacuum are on the same structures. There most ions with two or more negative charges don't bind their last electrons, which only the basis holds in. CCSD(T) is a composite estimate of its basis limit in a vacuum, with ωB97M-V's solvation energy added: Hartree–Fock in quadruple zeta, MP2's correlation extrapolated from triple and quadruple zeta (both by PySCF), and Psi4's DLPNO-CCSD(T) less its local MP2 in triple zeta, with its normal cut-offs, but for a tight one on pairs and looser ones on triples. The bases are jun-cc-pV(n+d)Z for H, B to F and Al to Cl, cc-pwCVnZ for the d block, and aug-cc-pwCVnZ less its highest diffuse shell for the heavier p block, with core potentials from Cu on. The d block's outer cores and the heavier p block's d shells are correlated, and other cores are frozen. On 14 small reactions of ours, the local approximation was 0.014 eV (0.6% of their mean size) from canonical CCSD(T) on average, and at most 0.04 eV (3%), and bound every complex a little too weakly. ", "water": "With outer waters, a water molecule's chemical potential is the step from (H₂O)₁₂ to (H₂O)₁₃, by the means of about 16 searches of each. Without them, it's that of one molecule in the continuum, at 55.34 mol/L.", "properties": "Charges, spins and Wiberg's bond orders are of ωB97M-V's orbitals in SMD, in intrinsic atomic orbitals that are built on the free atoms' Hartree–Fock orbitals. The frontier levels are that calculation's too, where the lowest empty one is often a diffuse state, and the dipole is about the centre of mass.", "tests": "Of 464 species that were searched again with twice the starts, 13 came out over 14 kJ/mol lower with outer waters, which is 2.5 powers of ten in a constant, and 13 as much higher. The largest fall was 25 kJ/mol. Of 925 searches of outer waters on ions that had several, 1 ended over 25 kJ/mol above their middle one, or the lower of two. Such a stray is left out, but wouldn't be noticed in a complex with a ligand, which nearly always has only one. In 189 reactions with no outer waters, ωB97M-V/def2-QZVPPD was 2.9 kJ/mol from the main method on average (4.2% of their free energies' mean size). In 189 reactions with no outer waters, ωB97M-V by Psi4 was 0.9 kJ/mol from the main method on average (1.3% of their free energies' mean size).", "runs": "The runs below include those on rival forms, whose warnings needn't apply to the forms that are used."}, "doubts": ["Some of these results are doubtful; see the notes after them."], "no_value_with_outer_waters": "No cluster of [CoCl₃(H₂O)₃] lasted in DFT: in 5 attempts, its self-consistent field didn't converge.", "results": [{"model": "with no outer waters", "equation": "[CoCl₃(H₂O)₃] + Cl⁻ ⇌ [CoCl₄(H₂O)₂]⁻ + H₂O", "known_error": "Against 553 binding constants that were measured, or follow from measured constants, ωB97M-V's values with no outer waters were 9.3 powers of ten off on average (185% of their mean size), with a mean error of +9.3. The other methods' average misses were: PBE0-D3(BJ) 10.0, r²SCAN-D4 10.1, LC-ωPBE-D3(BJ) 10.4, CCSD(T) 9.1 (on 188). Between like-charged cases that differ only in the ion or the ligand, the 2741 changes were off by 121% of their measured mean size, and 93% of the 1754 of a power of ten or more had the right sign. Within one oxidation state, the 2708 changes were off by 120% of their measured mean size, and 93% of the 1736 of a power of ten or more had the right sign. The check of ωB97M-V, whose marks were 2 powers of ten, 50% and 85%, was missed. For the 270 with a ligand that we class, like this one, as binding by one donor, the mean error was +6.9, with a standard deviation of 5.1. For the 16 with this case's charges, the mean error was +8.7, with a standard deviation of 4.2. For the 2 with this ion, the mean error was +27.5. For the 39 with this ligand, the mean error was +8.3, with a standard deviation of 4.2.", "log₁₀ K of binding": {"ωB97M-V": 4.0, "PBE0-D3(BJ)": 4.7, "r²SCAN-D4": 4.9, "LC-ωPBE-D3(BJ)": 4.5, "CCSD(T)": 5.5}, "agreement": "The 5 methods agree in sign, and span 1.5, or 38% of ωB97M-V's value. They share the structures and the model of the water, whose errors aren't in that spread.", "in_another_continuum": {"ωB97M-V in C-PCM": 3.0}}], "free_energy's_parts_kJ_per_mol": {"ωB97M-V energy in a vacuum": -112.6, "ωB97M-V SMD solvation": 96.9, "B3LYP-D4 nuclear motion, with spin and symmetry": -7.1, "total with no outer waters": -22.7}, "species": [{"species": "[CoCl₃(H₂O)₃]", "spin": "singlet", "spins_tried": ["singlet", "quintet"], "coordination_number": 6, "shape": "octahedral", "opposite_each_other": ["Cl and Cl", "Cl and H₂O", "H₂O and H₂O"], "bonds_to_the_centre": [{"donor": "Cl", "B3LYP-D4_lengths_Å": [2.235, 2.268, 2.268], "ωB97M-V_bond_orders": [0.57, 0.46, 0.46]}, {"donor": "H₂O", "B3LYP-D4_lengths_Å": [1.942, 1.943, 1.997], "ωB97M-V_bond_orders": [0.33, 0.33, 0.25]}], "ωB97M-V_charges_e": {"Co": 1.27, "Cl, on average": -0.6, "H₂O, on average": 0.18}, "most_positive_proton": {"on": "O", "ωB97M-V_charge_e": 0.443, "B3LYP-D4_bond_length_Å": 0.974}, "ωB97M-V_levels_eV": {"highest filled": -9.712, "lowest empty": -1.1}, "ωB97M-V_dipole_D": 5.49, "ωB97M-V_SMD_solvation_energy_kJ_per_mol": -111.9, "CCSD_T1_diagnostic": 0.0328, "B3LYP-D4_zero_point_energy_kJ_per_mol": 212.6, "symmetry_number": 2, "searched": {"relaxations by the learned potential": 1035, "constitutions ranked by DFT": 35, "forms that DFT began to relax": 35}, "other_forms": [{"form": "[CoCl₃(H₂O)₂]", "spin": "quintet", "shape": "trigonal bipyramidal", "donors": {"Cl": 3, "H₂O": 2}, "free_energy_above_it_with_no_outer_waters_kJ_per_mol": {"ωB97M-V": 15.4, "PBE0-D3(BJ)": -32.0, "r²SCAN-D4": -3.7, "LC-ωPBE-D3(BJ)": 6.7}}]}, {"species": "Cl⁻", "spin": "singlet", "ωB97M-V_most_negative_donor's_charge_e": -1.0, "ωB97M-V_levels_eV": {"highest filled": -8.9, "lowest empty": 2.17}, "ωB97M-V_dipole_D": 0.0, "ωB97M-V_SMD_solvation_energy_kJ_per_mol": -269.7, "CCSD_T1_diagnostic": 0.0066, "B3LYP-D4_zero_point_energy_kJ_per_mol": 0.0, "symmetry_number": 1, "its_clusters_with_outer_waters": [{"hydrogen_bonds_given_to_the_outer_waters": 0, "hydrogen_bonds_taken_from_them": 4, "ωB97M-V_charge_on_them_e": -0.25, "ωB97M-V_chemical_potential_less_that_with_no_outer_waters_kJ_per_mol": -32.2}, {"hydrogen_bonds_given_to_the_outer_waters": 0, "hydrogen_bonds_taken_from_them": 4, "ωB97M-V_charge_on_them_e": -0.27, "ωB97M-V_chemical_potential_less_that_with_no_outer_waters_kJ_per_mol": -30.5}, {"hydrogen_bonds_given_to_the_outer_waters": 0, "hydrogen_bonds_taken_from_them": 4, "ωB97M-V_charge_on_them_e": -0.26, "ωB97M-V_chemical_potential_less_that_with_no_outer_waters_kJ_per_mol": -31.9}]}, {"species": "[CoCl₄(H₂O)₂]⁻", "spin": "singlet", "spins_tried": ["singlet", "quintet"], "coordination_number": 6, "shape": "octahedral", "opposite_each_other": ["Cl and Cl", "Cl and H₂O", "Cl and H₂O"], "bonds_to_the_centre": [{"donor": "Cl", "B3LYP-D4_lengths_Å": [2.249, 2.249, 2.289, 2.292], "ωB97M-V_bond_orders": [0.55, 0.55, 0.45, 0.44]}, {"donor": "H₂O", "B3LYP-D4_lengths_Å": [1.999, 2.002], "ωB97M-V_bond_orders": [0.25, 0.25]}], "ωB97M-V_charges_e": {"Co": 1.21, "Cl, on average": -0.62, "H₂O, on average": 0.14}, "most_positive_proton": {"on": "O", "ωB97M-V_charge_e": 0.433, "B3LYP-D4_bond_length_Å": 0.973}, "ωB97M-V_levels_eV": {"highest filled": -9.349, "lowest empty": -0.664}, "ωB97M-V_dipole_D": 8.43, "ωB97M-V_SMD_solvation_energy_kJ_per_mol": -253.9, "CCSD_T1_diagnostic": 0.0349, "B3LYP-D4_zero_point_energy_kJ_per_mol": 147.2, "symmetry_number": 2, "searched": {"relaxations by the learned potential": 1476, "constitutions ranked by DFT": 32, "forms that DFT began to relax": 27}, "other_forms": [{"form": "[CoCl₄]⁻", "spin": "quintet", "shape": "tetrahedral", "donors": {"Cl": 4}, "free_energy_above_it_with_no_outer_waters_kJ_per_mol": {"ωB97M-V": -25.6, "PBE0-D3(BJ)": -79.3, "r²SCAN-D4": -49.6, "LC-ωPBE-D3(BJ)": -43.7}}, {"form": "[CoCl₄(H₂O)]⁻", "spin": "quintet", "shape": "trigonal bipyramidal", "donors": {"Cl": 4, "H₂O": 1}, "free_energy_above_it_with_no_outer_waters_kJ_per_mol": {"ωB97M-V": 4.7, "PBE0-D3(BJ)": -42.7, "r²SCAN-D4": -14.5, "LC-ωPBE-D3(BJ)": -4.9}}], "B3LYP-D4_harmonic_wavenumbers_cm⁻¹": "107i 106 129 142 145 169 178 197 208 225 233 250 294 323 324 384 394 647 658 707 724 1560 1577 3691 3695 3770 3776", "B3LYP-D4_atoms_Å": "Co 0.000 0.000 0.000; Cl 0.966 -1.649 -1.186; Cl -0.589 1.159 -1.883; Cl 0.704 -0.874 1.998; Cl -1.992 -1.036 0.116; O -0.744 1.524 1.064; O 1.713 1.029 -0.044; H -0.710 1.260 2.001; H 1.824 1.381 -0.946; H 2.469 0.432 0.100; H -1.689 1.636 0.860", "forms_compared_with_outer_waters": {"about": "Each is from its own search, and as DFT left it. Their free energies are by ωB97M-V and the learned potential's vibrations, and are unsure by about 10 kJ/mol. ", "forms": [{"form": "[CoCl₄(H₂O)₂]⁻", "spin": "singlet", "shape": "octahedral", "donors": {"Cl": 4, "H₂O": 2}, "free_energy_kJ_per_mol": 0}, {"form": "[CoCl₄]⁻", "spin": "quintet", "shape": "tetrahedral", "donors": {"Cl": 4}, "free_energy_kJ_per_mol": 33}]}, "its_clusters_with_outer_waters": [{"hydrogen_bonds_given_to_the_outer_waters": 4, "hydrogen_bonds_taken_from_them": 7, "ωB97M-V_charge_on_them_e": -0.02, "B3LYP-D4_bonds_to_the_centre_Å": {"Cl": [2.278, 2.279, 2.287, 2.315], "H₂O": [1.964, 1.967]}, "ωB97M-V_chemical_potential_less_that_with_no_outer_waters_kJ_per_mol": -16.0}], "the_first_cluster's_B3LYP-D4_atoms_Å": "Co 0.000 0.000 0.000; Cl 1.056 -1.913 -0.647; Cl -0.827 0.266 -2.145; Cl 0.884 -0.190 2.100; Cl -1.845 -1.163 0.658; O -0.866 1.694 0.487; O 1.559 1.114 -0.444; H -0.863 1.945 1.452; H 1.472 1.650 -1.276; H 2.419 0.621 -0.495; H -1.820 1.804 0.202; O -3.383 2.313 -0.116; H -3.950 2.069 0.661; H -3.741 1.842 -0.902; O -4.755 1.617 2.122; H -5.037 2.389 2.635; H -4.003 1.223 2.637; O 1.173 2.766 -2.565; H 0.733 3.417 -1.964; H 0.439 2.224 -2.906; O 3.793 -0.416 -0.454; H 3.182 -1.176 -0.561; H 4.306 -0.391 -1.277; O -2.262 5.060 2.492; H -2.417 5.101 1.517; H -1.727 5.842 2.696; O -2.569 0.505 3.337; H -2.280 -0.060 2.591; H -1.942 1.262 3.318; O -4.256 -1.797 -1.439; H -4.323 -0.919 -1.867; H -3.487 -1.687 -0.846; O 0.039 4.180 -0.517; H -0.846 4.601 -0.559; H -0.159 3.303 -0.124; O -2.654 4.906 -0.224; H -3.022 3.985 -0.263; H -3.286 5.473 -0.691; O -3.933 0.852 -2.380; H -4.186 1.269 -3.217; H -2.965 0.697 -2.444; O -0.937 2.717 2.975; H 0.028 2.896 3.027; H -1.382 3.588 2.821; O 1.839 2.770 2.717; H 2.033 3.262 1.905; H 1.717 1.843 2.419"}], "notes_on_the_results": {"doubts": ["[CoCl₃(H₂O)₃]: CCSD's T1 diagnostic is large, at 0.033, so CCSD(T) is less sure than usual.", "[CoCl₄(H₂O)₂]⁻: Its closed shell is unstable: letting the spins polarise lowers PBE0's energy by 0.01 eV in a small basis, but the energies are the closed shell's.", "[CoCl₄(H₂O)₂]⁻: CCSD's T1 diagnostic is large, at 0.035, so CCSD(T) is less sure than usual.", "[CoCl₄(H₂O)₂]⁻: It has an imaginary wavenumber of 107i cm⁻¹, which was counted as real, so it may not be a minimum.", "[CoCl₄(H₂O)₂]⁻: In a cluster with outer waters: Its closed shell is unstable: letting the spins polarise lowers PBE0's energy by 0.01 eV in a small basis, but the energies are the closed shell's."]}, "run_times": ["a search by a learned potential (OrbMol-v2, with a cheap continuum), with single points by B3LYP-D4 in C-PCM water in PySCF, 7 runs (3 to 16 atoms): 18 to 458 s each on 8 vCPUs (AMD EPYC, Intel Xeon).", "relaxation of the likeliest forms by B3LYP-D4 in C-PCM water, in PySCF, 14 runs (5 to 16 atoms): 57 to 1,718 s each on 8 vCPUs (AMD EPYC, Intel Xeon).", "a search by a learned potential (OrbMol-v2, with a cheap continuum), with single points and forces by B3LYP-D4 in C-PCM water in PySCF, 4 runs (13 to 16 atoms): 142 to 395 s each on 8 vCPUs (Intel Xeon).", "a search by a learned potential (OrbMol-v2, with a cheap continuum and a closed-shell stand-in for the centre), with single points and forces by B3LYP-D4 in C-PCM water in PySCF, 3 runs (11 to 13 atoms): 212 to 389 s each on 8 vCPUs (AMD EPYC, Intel Xeon).", "relaxation of the likeliest forms by B3LYP-D4 in C-PCM water, in PySCF, 2 runs (3 to 5 atoms): 17 to 135 s each on 4 vCPUs (AMD EPYC).", "vibrations by B3LYP-D4 in C-PCM water, in PySCF, 2 runs (3 to 5 atoms): 5 to 136 s each on 4 vCPUs (AMD EPYC).", "def2-TZVPD single points in PySCF, in four functionals in SMD water, and in ωB97M-V also in C-PCM and a vacuum, 18 runs (1 to 13 atoms): 9 to 1,548 s each on 4 vCPUs (AMD EPYC, Intel Xeon).", "vibrations by B3LYP-D4 in C-PCM water, in PySCF, 4 runs (8 to 13 atoms): 140 to 229 s each on 16 vCPUs (AMD EPYC, Intel Xeon).", "a search of outer waters by a learned potential (OrbMol-v2, with a cheap continuum), 6 runs (37 to 49 atoms): 419 to 976 s each on 32 vCPUs (AMD EPYC).", "relaxation with outer waters by B3LYP-D4 in C-PCM water, in PySCF, 8 runs (37 to 49 atoms): 310 to 5,640 s each on 16 vCPUs (AMD EPYC, Intel Xeon).", "single point by B3LYP-D4 in C-PCM water, in PySCF (1 atoms): 11 s on 4 vCPUs (AMD EPYC).", "vibrations with outer waters by B3LYP-D4 in C-PCM water, in PySCF, 5 runs (37 to 47 atoms): 642 to 2,141 s each on 32 vCPUs (AMD EPYC).", "def2-TZVPD single points in PySCF, in three functionals in SMD water, 3 runs (37 atoms): 535 to 639 s each on 8 vCPUs (AMD EPYC, Intel Xeon).", "a search by a learned potential (OrbMol-v2, with a cheap continuum and a closed-shell stand-in for the centre), with single points by B3LYP-D4 in C-PCM water in PySCF, 2 runs (11 atoms): 49 to 68 s each on 8 vCPUs (AMD EPYC, Intel Xeon).", "a search of outer waters by a learned potential (OrbMol-v2, with a cheap continuum), with a closed-shell stand-in for the centre, 2 runs (41 to 47 atoms): 430 to 686 s each on 32 vCPUs (Intel Xeon).", "def2-TZVPD single points in PySCF, in three functionals in SMD water, 2 runs (41 to 47 atoms): 1,126 to 1,798 s each on 16 vCPUs (AMD EPYC, Intel Xeon)."]}